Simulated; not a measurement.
{"formula": "Sr3Pd2Sn9", "space_group": "Immm", "property": "Bader charges", "method": {"name": "r²SCAN, with Bader's analysis of the density", "program": "our DFT code", "known_error": "In our tests on over 100 crystals, our DFT code's and VASP's mean charges of an element differed by 0.01 e in the median, and by about 0.3 e at most, in perchlorates, where our DFT code's match a calculation with all the electrons."}, "notes": ["Sites are numbered by element in the order of the structure's list, and are given only where an element's atoms differ by 0.05 e or more.", "A Bader charge is not an oxidation state: in a salt it's usually smaller, and in an alloy it also counts how the atoms share the space.", "Our own script averages the atoms' charges, and gives any maximum of the density on a bond between two like atoms of a non-metal or metalloid to those atoms.", "Electrons between the atoms, as in an electride, count as an atom's unless the density has a maximum there.", "The values leave out spin–orbit coupling.", "The remaining notes are on the crystal's structure and ground state.", "r²SCAN puts grey tin, the reference for Sn, about 0.1 eV per atom too far below white tin, the metal (against the real difference in Mehl et al., arXiv:2010.07168). So a metal's formation energy can be about 0.1 eV too high for each Sn atom, as our fit to measured intermetallics also finds, with a wide scatter. That changes its energy above the hull only where elemental Sn is a competing phase."], "values": {"mean_charges_e": {"Sr": 1.35, "Pd": -0.72, "Sn": -0.29}, "charges_of_unlike_sites_e": {"Sn1": -0.42, "Sn2": -0.09, "Sn3": -0.46}, "mean_basin_volumes_Å3": {"Sr": 20.7, "Pd": 22.9, "Sn": 30.2}}, "structure": {"cell": {"a": 4.575, "b": 12.496, "c": 13.289}, "sites": [["Sr", "2a", 0, 0, 0], ["Sr", "4i", 0, 0, 0.3099], ["Pd", "4h", 0, 0.2004, 0.5], ["Sn", "2d", 0.5, 0, 0.5], ["Sn", "8l", 0, 0.2926, 0.1289], ["Sn", "8l", 0, 0.3636, 0.3543]], "relaxed_in": "r²SCAN", "starting_structure": "a calculated one from the Alexandria database"}, "ground_state": {"method": "r²SCAN", "program": "our DFT code", "energy_above_hull_meV_per_atom": 124, "magnetic_order": "none"}, "run_times": {"this_property": ["Our DFT code, r²SCAN single point with Bader charges (14 atoms, 288 k-points): 28 s on 16 vCPUs (Intel Xeon)."]}}